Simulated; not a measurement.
{"formula": "Pt2TiAl", "space_group": "I4/mmm", "property": "optical response and colour of a metal", "method": {"name": "r²SCAN", "program": "dft", "known_error": "In our tests on 21 metals, its reflectance near 633 nm missed the measured one by 4 percentage points in the median, but by 19 to 28 in copper, TiN and AuAl₂, and in an earlier test by 38 in VN."}, "notes": ["The spectrum is that of independent particles, without local fields or spin–orbit coupling. The free electrons' damping isn't calculated, but taken as 0.1 eV. The transitions between bands are smeared by 0.1 eV, and their lifetimes, which would smooth peaks and dips, are left out.", "A reflectance is a flat surface's at normal incidence, and the colour is that of its mirror reflection in daylight. They and ε are means over polarisations. The film is free-standing and has that mean ε, and the sunlight is AM1.5G. The sphere is far smaller than the wavelength, and a value for a range is a mean over photon energy. The dip is the lowest clear local minimum from 390 to 750 nm, and its place is only rough.", "The lowest plasmon is taken as the first energy at which ε₁ rises through zero with an ε₂ under 2, or under 5 if that zero is sharp. The strongest peak of energy loss can lie far higher. Over 8 eV ε₁ often grazes zero, so the plasmon can be many eV wide, and another zero could have counted. Its energy hasn't been tested against measurement."], "structure": {"cell": {"a": 4.648, "c": 5.6}, "sites": [["Pt", "4d", 0, 0.5, 0.25], ["Ti", "2a", 0, 0, 0], ["Al", "2b", 0, 0, 0.5]], "relaxed_in": "r²SCAN", "starting_structure": "a calculated one from the Alexandria database"}, "values": {"unscreened_plasma_energy_of_free_electrons_eV": 4.98, "least_unscreened_plasma_energy_over_polarisations_eV": 2.59, "polarisation_of_plasmon_and_onset": "across c", "lowest_plasmon_eV": 13.21, "interband_onset_eV": null, "reflectance_percent": {"450 nm": 48, "550 nm": 46, "633 nm": 49, "650 nm": 50}, "permittivity_at_633_nm": {"ε1": 5.3, "ε2": 18}, "dip_in_reflectance": {"wavelength_nm": 500, "reflectance_percent": 45}, "interband_ε2": {"0.5 eV": 14, "0.75 eV": 23, "1 eV": 22, "1.25 eV": 20, "1.5 eV": 20, "2 eV": 18, "3 eV": 18, "5 eV": 11}, "colour_CIELAB": {"L*": 74, "a*": 3, "b*": -1, "C*": 3}, "sunlight_absorbed_by_an_opaque_piece_percent": 45, "daylight_through_a_10_nm_film_percent": 26, "width_of_hyperbolic_range_eV": 0.28, "absorption_of_a_small_sphere_in_water_um2_per_um3": {"400 to 700 nm": 12, "700 to 1350 nm": 5.6}, "mean_interband_ε2_from_800_to_2500_nm": 21}, "ground_state": {"method": "r²SCAN", "program": "dft", "energy_above_hull_meV_per_atom": 34, "magnetic_order": "none"}, "notes_on_the_results": {"notes": ["The free electrons' plasma energy is 4.98 eV (5.8 across c and 2.6 along c). The plasmon is given for light polarised across c, where the crystal conducts best. That polarisation's ε₁ first rises through zero at 1.90 eV, but with an ε₂ of 14 that is too damped to count as a plasmon. The lowest zero that is sharp, or has little loss, is the plasmon at 13.21 eV.", "Up to 8 eV, the mean ε₂ of the transitions between bands has a local peak of 24 at 0.9 eV. For light polarised across c, the ε₂ of the transitions between bands is already over 1 at 0.3 eV, the lowest energy that is looked at, so no onset is given. A clear window, in which it stays under 1 just above the plasmon, is looked for only where the plasmon lies under 5 eV.", "At 633 nm, depending on the polarisation, it reflects 46% across c and 54% along c, a contrast of 8 points.", "The absorption of a small sphere of it in water has no strong, clear peak between 0.5 and 5 eV, but rises to 47 μm² per μm³ by 5 eV. The sphere's plasmon needs ε₁ near −3.5 and a small ε₂.", "From 0.50 eV to 0.78 eV the crystal is hyperbolic: ε₁ is negative for one polarisation and positive for another, and in both larger in size than ε₂. The loss matters least at 0.59 eV, where ε is −71 + 35i across c and 22 + 11i along c. Its lower end is set by the positive ε₁, and just beyond it ε is 10 + 10i along c. Its upper end is set by the negative ε₁, and just beyond it ε is −32 + 33i across c.", "The remaining notes are on the crystal's structure and ground state.", "The crystal's relaxation began in space group Fmmm with 4 atoms in the primitive cell, and ended within 0.03 Å of the higher symmetry of space group I4/mmm.", "Another structure of this formula, one built by analogy with a form of TiPt₂Zn, in space group Pmmn, lies 30 meV per atom below the crystal."]}, "run_times": {"this_property": ["r²SCAN single point with independent-particle optics (4 atoms, 10×10×10 k-mesh, 61 bands, k·p interpolation between the k-points): 76 s on 4 vCPUs (Intel Xeon)."]}}